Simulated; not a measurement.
{"property": "capture of carriers at a defect's level", "host": "α-Al₂O₃", "formula": "Al2O3", "space_group": "R-3c", "defect": "F on a site of O next to Hf on a site of Al", "symbol": "F_O–Hf_Al", "level": "(+1/0)", "method": "Every value is calculated by DFT, and not measured, in our plane-wave PAW DFT code. Each is under its method's name: the screened hybrid HSE06; DD-r²SCAN, which is r²SCAN with a share of 1/ε∞ = 0.322 of unscreened exact exchange; the middle-range hybrid HISS; or plain r²SCAN, whose gap is too narrow. The cell has 190 sites, on r²SCAN's lattice, with one mean-value k-point and smooth cutoffs centred on 510 eV (HSE06 and HISS) and 570 eV (DD-r²SCAN and r²SCAN). Each charge's start came from a search of many sites, shapes and spins in r²SCAN and HSE06, on an earlier build. HSE06 relaxed those starts. To find two states that a downhill path joins, one charge's structure is then given the other charge and relaxed. Each method relaxed both states at those spins, and followed each along the line through the minima, with closed shells kept unpolarised. Lower electronic states were searched for at both minima's structures, and not at the other points. The points take a looser SCF tolerance than the default, which moved a test's energy by under 0.2 meV. Where the carrier leaves its orbital on the defect, the difference of the two curves is extended as a straight line. Levels have Kumagai and Oba's correction (Phys. Rev. B 89, 195205), and count from that method's own band edges. The ions beyond the cell are added, as a second vibration that a point charge displaces, to the relaxation energies, Huang–Rhys factors, light, barriers and cross-sections. Cross-sections follow Alkauskas, Yan and Van de Walle (Phys. Rev. B 90, 075202), on each method's anharmonic curves. All take HSE06's electron–phonon coupling with the bands within 26 meV of the edge, uncorrected for the cell's charge, and a point charge's Sommerfeld factor at HSE06's harmonic mean mass. That analysis is by our own code. There is no spin–orbit coupling, dispersion term, vibrational entropy or narrowing of the gap by vibrations.", "lab_check": {"result": "This kind missed most of the marks that were set before it was compared with measurements. Only its levels passed. The figures are HSE06's, mostly for Si, Ge and GaN, and no gate oxide or silicon nitride was checked.", "levels": "Passed in HSE06 and DD-r²SCAN, and missed in the other two. 55 of 57 were found, and missed by 0.13 eV on average (10% of the gap), and by up to 0.67. DD-r²SCAN's missed by 0.13, HISS's by 0.18 and r²SCAN's by 0.28. Differences within a host missed by 0.14 eV, which is 90% of their mean size, though those over 0.2 eV had the right sign in 93% of pairs. The only three in oxides (Ga₂O₃ and ZnO) were all about 0.4 eV too shallow (34 to 71% of their depth). HSE06's gaps of GaN and AlN are 8% too narrow, and the other hybrids' 5 to 16% too wide. Oxides' gaps may be further off.", "relaxation_energies": "Missed. 20 were too large by 0.17 eV on average (53% of the measured mean), as an offset and not a factor, and the other hybrids' were larger still. In GaN about 0.07 eV of that comes from how the measured ones are defined. Changes within a host were good to 28%, and those over 0.1 eV had the right sign in 96% of pairs. Ten phonon energies were 37% too low, largely as they leave out the ions beyond the cell.", "light": "Missed. All 16 energies were too low, by 0.45 eV on average (17%; DD-r²SCAN's missed by 12% and HISS's by 11%) and by up to 1.3 in ZnO, though changes over 0.2 eV within a host all had the right sign. Ten widths in GaN were within 11% on average, but their order was unreliable.", "cross_sections": "Missed badly. 30 of 44 got a value. The 16 that release under three times their relaxation energy were off by a median factor of 10, and by up to 10⁵. The other 14 were off by a median factor of about 6,000, and by up to 10¹⁰ or more, nearly all too low, as were all 7 at attractive centres.", "barriers": "Missed. The cross-sections' own had a value for only 11, which missed by 0.02 eV on average, or as much as their size. Of the 16 classical barriers on the curves, 8 were under 0.1 eV, and the rest were 0.12 to 2.3 eV. So a high barrier or a small cross-section here doesn't show that the real capture is slow."}, "known_error": "A random sample, of 69 levels of 25 defects, was repeated in HSE06 in a cell about twice as large, at one k-point. In gaps over 2 eV the levels moved by 0.3% of the gap on average, the relaxation energies by 1.5% of their mean and the barriers by 5% of theirs. In narrower gaps those were 1.3%, 7% and 27%, the last mostly in a few cases. Cross-sections typically moved under twofold, but at worst by over 10⁵ (in Ge). By the later, fuller set of those repeats, about one in nine distances between the minima, and one in seven Huang–Rhys factors, moved by 10% or more. Searching 26 crossings in all coordinates changed their barriers by about 20% of their mean, and lowered 5 by over 0.1 eV. In a small cell, VASP's HSE06 repeated 172 sums of the two relaxation energies to 0.3% of their mean in the wider gaps, and to 0.5% in the narrower. In one more it ended in another electronic state, and was 55% higher. A barrier that rests on an extended curve is rough. Searching 61 defects again, with three times the random moves, found a lower state at 7 of their 183 stable charges (4%).", "definitions": "Q is the mass-weighted distance along the straight line from the higher charge's minimum (x = 0) to the lower's (x = 1). A charge's relaxation energy is its energy at the other's structure above its own minimum. Its phonon energy is from the cell's curvature along Q about that minimum, and its Huang–Rhys factor counts the phonons in its relaxation. A barrier on the curves is the least classical energy at which the two states meet, with the carrier at its band's edge. Tunnelling or a crossing off the line can make a real activation energy far lower, and a repulsive centre's field adds to it. Marcus's is (released − λ)²/4λ, for the mean relaxation energy λ, where the two are within twofold. A capture is inverted if it releases more than the final charge's relaxation energy. Light's energies are vertical ones, between the level and that band's edge. They're given where they lie in the gap and both charges keep the carrier on the defect, and don't show that it glows. A width is at half height, for a Gaussian. It takes one vibration along the line for all those in the cell, and so is narrower than they would give wherever soft and stiff ones both take part. A cross-section is for direct capture by many phonons alone, into one final structure, and is the coefficient over √(3kT/m), with the density-of-states mass. It leaves out capture through excited or hydrogen-like states, other vibrations, Auger capture and light, so a real one can be far larger. The carrier is taken to be in its band, though many oxides trap holes by themselves. A host's atom between the sites, with an empty site beside it, has sometimes just swung aside by about 1 Å, with its bonds whole. A small v is a vacancy.", "notes_with_values_in_HSE06_unless_they_name_another_method": ["Some of these results are doubtful; see the notes after them."], "band_gap_eV": {"HSE06": 8.11, "DD-r²SCAN": 10.15, "HISS": 9.45, "r²SCAN": 7.15}, "level_above_valence_band_eV": {"HSE06": 6.24, "DD-r²SCAN": 7.46, "HISS": 7.04, "r²SCAN": 5.53}, "distance_between_the_minima_u½Å": {"HSE06": 6.77, "DD-r²SCAN": 7.07, "HISS": 6.99, "r²SCAN": 6.42}, "longest_move_of_an_atom_Å": {"HSE06": 0.43, "DD-r²SCAN": 0.45, "HISS": 0.44, "r²SCAN": 0.4}, "part_of_each_relaxation_energy_from_ions_beyond_the_cell_eV": 0.39, "states": [{"charge": 1, "net_spin_μB": 1, "structure_in_HSE06": "One F lies 0.31 Å from a 4-fold site of O, with 3 Al at 1.89 to 2.37 Å and 1 Hf at 2.30 Å. One Hf lies on a 6-fold site of Al, with 5 O at 1.99 to 2.17 Å and 1 F at 2.30 Å. Those two atoms are 2.30 Å apart.", "relaxation_energy_eV": {"HSE06": 1.8, "DD-r²SCAN": 1.87, "HISS": 1.91, "r²SCAN": 1.74}, "phonon_energy_meV": {"HSE06": 22, "DD-r²SCAN": 23, "HISS": 25, "r²SCAN": 19}, "Huang_Rhys_factor": {"HSE06": 68.0, "DD-r²SCAN": 67.0, "HISS": 64.0, "r²SCAN": 73.0}}, {"charge": 0, "net_spin_μB": 0, "structure_in_HSE06": "One F lies 0.66 Å from a 4-fold site of O, with 2 Al at 1.82 to 1.86 Å, 1 Hf at 2.17 Å and 1 O at 2.31 Å. One Hf lies 0.30 Å from a 6-fold site of Al, with 5 O at 2.04 to 2.13 Å, 1 F at 2.17 Å and 1 Al at 2.62 Å. Those two atoms are 2.17 Å apart.", "relaxation_energy_eV": {"HSE06": 2.19, "DD-r²SCAN": 2.52, "HISS": 2.56, "r²SCAN": 1.93}, "phonon_energy_meV": {"HSE06": 27, "DD-r²SCAN": 28, "HISS": 29, "r²SCAN": 26}, "Huang_Rhys_factor": {"HSE06": 69.0, "DD-r²SCAN": 78.0, "HISS": 77.0, "r²SCAN": 62.0}}], "electron_capture": {"reaction": "F_O–Hf_Al(+1) + e⁻ → F_O–Hf_Al(0)", "centre": "attractive", "energy_released_eV": {"HSE06": 1.87, "DD-r²SCAN": 2.69, "HISS": 2.41, "r²SCAN": 1.62}, "barrier_on_the_curves_eV": {"HSE06": 0.03, "DD-r²SCAN": 0.01, "HISS": 0.01, "r²SCAN": 0.03}, "Marcus's_barrier_eV": {"HSE06": 0.0, "DD-r²SCAN": 0.03, "HISS": 0.0, "r²SCAN": 0.01}, "emitted_light_eV": {"DD-r²SCAN": 0.17}, "absorbed_light_that_frees_the_carrier_eV": {"HSE06": 3.67, "DD-r²SCAN": 4.55, "HISS": 4.32, "r²SCAN": 3.35}, "doubts_on_the_cross_section": "With the coupling at F_O–Hf_Al(+1) instead, HSE06 gives 4e-18 cm². A value over 1.1e-13 cm² passes what s-wave scattering allows at 300 K, so it only shows that the capture is very fast.", "direct_multiphonon_cross_section_at_300_K_cm²": {"HSE06": 1.6e-13, "DD-r²SCAN": 2.4e-13, "HISS": 3.3e-13, "r²SCAN": 1.4e-13}, "its_range_among_the_hybrids_in_decades": 0.3, "in_HSE06": {"coupling_eV_per_u½Å": 0.023, "coupling_taken_at": "F_O–Hf_Al(0)", "Sommerfeld_factor_at_300_K": 10.0, "coefficient_at_300_K_cm³_per_s": 2.9e-06, "cross_section_cm²": {"150 K": 3.1e-13, "450 K": 1e-13}, "its_activation_energy_near_300_K_eV": -0.03}}, "hole_capture": {"reaction": "F_O–Hf_Al(0) + h⁺ → F_O–Hf_Al(+1)", "centre": "neutral", "energy_released_eV": {"HSE06": 6.24, "DD-r²SCAN": 7.46, "HISS": 7.04, "r²SCAN": 5.53}, "barrier_on_the_curves_eV": {"HSE06": "over 2.5", "DD-r²SCAN": "over 2.5", "HISS": "over 2.5", "r²SCAN": "over 2.5"}, "Marcus's_barrier_eV": {"HSE06": 2.26, "DD-r²SCAN": "over 2.5", "HISS": "over 2.5", "r²SCAN": 1.86}, "emitted_light_eV": {"HSE06": 4.45, "DD-r²SCAN": 5.59, "HISS": 5.13, "r²SCAN": 3.8}, "its_width_at_0_K_eV": {"HSE06": 0.61, "DD-r²SCAN": 0.62, "HISS": 0.62, "r²SCAN": 0.61}, "absorbed_light_that_frees_the_carrier_eV": {"DD-r²SCAN": 9.98}, "doubts_on_the_cross_section": "In HSE06 the capture releases over three times its relaxation energy, where one vibration gives far too little, and other routes usually take over.", "direct_multiphonon_cross_section_at_300_K_cm²": {"HSE06": "under 1e-24", "DD-r²SCAN": "under 1e-24", "HISS": "under 1e-24", "r²SCAN": "under 1e-24"}, "in_HSE06": {"coupling_eV_per_u½Å": 0.0072, "coupling_taken_at": "F_O–Hf_Al(+1)", "Sommerfeld_factor_at_300_K": 1.0}}, "agreement_between_methods": {"the_level_lies": {"in the gap's upper half": "HSE06, DD-r²SCAN, HISS and r²SCAN"}, "the_lower_barrier_on_the_curves_is": {"the electron's": "HSE06, DD-r²SCAN, HISS and r²SCAN"}, "the_electron's_capture_is": {"not inverted": "HSE06, HISS and r²SCAN", "inverted": "DD-r²SCAN"}, "the_hole's_capture_is": {"inverted": "HSE06, DD-r²SCAN, HISS and r²SCAN"}, "range_of_λ_among_the_hybrids_as_percent_of_its_mean": 11}, "atoms_in_HSE06": {"orbital_that_takes_the_carrier": "By Löwdin's projections at x = 0.5 and one k-point, which can make like atoms differ, it has 50% on Hf1 (mostly d), 18% on Al3 (mostly p) and 5% on O4 (mostly p), and 2% on the half of the atoms that is furthest from the defect.", "bonds_and_near_distances_that_change_most_Å_from_+1_to_0": ["Al3–O4 1.967 → 2.486", "O5–Al3 1.994 → 2.475", "F1–Hf1 2.297 → 2.167", "O4–Hf1 2.168 → 2.042", "O1–Hf1 1.991 → 2.117", "O5–Hf1 2.171 → 2.046"], "columns": "atom | place at x = 0, in Å from the defect's middle | move to x = 1, in Å | moments at x = 0 and 1, in μB | Bader charges likewise", "nearest_atoms": ["F1 | -0.46 -0.76 0.73 | -0.21 -0.18 -0.30 | 0.04 0.00 | -0.94 -0.94", "Hf1 | 0.46 0.76 -0.73 | -0.01 0.00 0.42 | 0.62 0.00 | 2.22 1.80", "Al1 | -2.08 -0.63 1.67 | 0.03 0.01 -0.04 | 0.00 0.00 | 2.59 2.59", "Al2 | 0.47 -2.20 -0.17 | 0.00 -0.02 -0.06 | 0.01 0.00 | 2.59 2.59", "O1 | 1.25 -0.92 -1.43 | -0.08 0.05 0.00 | 0.01 0.00 | -1.62 -1.65", "O2 | 1.48 2.36 -1.43 | -0.03 -0.09 0.00 | 0.04 0.00 | -1.63 -1.65", "O3 | -1.44 0.87 -1.42 | 0.09 0.01 -0.02 | 0.02 0.00 | -1.63 -1.65", "O4 | -0.36 2.06 0.81 | -0.08 0.30 -0.19 | 0.03 0.00 | -1.67 -1.61", "O5 | 1.97 0.84 0.82 | 0.27 -0.02 -0.16 | 0.04 0.00 | -1.68 -1.62", "Al3 | 0.48 0.88 2.15 | -0.08 -0.13 0.17 | 0.03 0.00 | 2.57 2.20"]}, "curves_in_HSE06": {"columns": "x | Q in u½Å | the cell's energy in eV above its own minimum, of F_O–Hf_Al(+1) | of F_O–Hf_Al(0). Brackets mark a point that the curve leaves out, as one charge's electrons are changing their state there or before it, and a dash one that wasn't obtained.", "points": ["-0.70 | -4.73 | 2.644 | (4.641)", "-0.55 | -3.69 | 1.424 | (3.456)", "-0.38 | -2.58 | 0.603 | (2.647)", "-0.34 | -2.32 | 0.471 | (2.511)", "0.00 | 0.00 | 0.000 | 1.796", "0.25 | 1.69 | 0.099 | 1.361", "0.50 | 3.38 | 0.279 | 0.775", "0.75 | 5.07 | 0.652 | 0.231", "1.00 | 6.77 | 1.401 | 0.000", "1.20 | 8.13 | 2.348 | 0.182", "1.36 | 9.22 | 3.340 | 0.613", "1.54 | 10.43 | 4.692 | 1.408", "1.73 | 11.68 | 6.388 | 2.603"]}, "host_crystal": {"primitive_cell_Å": ["-4.7596 0.0000 0.0000", "2.3798 -4.1219 0.0000", "-2.3798 1.3740 4.3321"], "supercell_matrix": [[-2, -3, -1], [0, 2, -1], [3, 0, -1]], "nearest_image_Å": 12.7, "means_over_directions_in_r²SCAN": {"optical_permittivity": 3.1, "static_permittivity": 10.1, "mean_longitudinal_optical_phonon_meV": 108}, "masses_of_one_band_and_valley_in_HSE06": {"electron": {"density_of_states": 0.38, "harmonic_mean": 0.38}, "hole": {"density_of_states": 2.1, "harmonic_mean": 0.9}}}, "notes_on_the_results": {"notes_with_values_in_HSE06_unless_they_name_another_method": ["This F_O–Hf_Al(+1) lies 0.08 eV above the lowest that was found at that charge, and so is metastable. The level between the two charges' lowest states is at 6.33 eV from the valence band's edge.", "At the other charge's structure F_O–Hf_Al(0) has a lower electronic state than the one whose values are given: by 0.22 eV in HSE06 (net spin 2 μB), 0.53 eV in DD-r²SCAN (net spin 2 μB), 0.49 eV in HISS (net spin 2 μB) and 0.11 eV in r²SCAN (net spin 1.7 μB)."]}, "run_times": ["HSE06 relaxation and search for lower electronic states in our DFT code, 4 runs (190 atoms): 33 to 47 s each on one H100.", "HSE06 in our DFT code: both charges' relaxations, the points of both curves, and the searches for lower electronic states (190 atoms): 251 s on one H100.", "HSE06 relaxation of the perfect supercell, and band edges in the primitive cell, in our DFT code (190 atoms): 22 s on one H200.", "HSE06 electron–phonon couplings with the band edges in our DFT code (190 atoms): 122 s on one H100.", "DD-r²SCAN in our DFT code: both charges' relaxations, the points of both curves, and the searches for lower electronic states (190 atoms): 349 s on one H100.", "DD-r²SCAN relaxation of the perfect supercell, and band edges in the primitive cell, in our DFT code (190 atoms): 15 s on one H100.", "HISS in our DFT code: both charges' relaxations, the points of both curves, and the searches for lower electronic states (190 atoms): 307 s on one H100.", "HISS relaxation of the perfect supercell, and band edges in the primitive cell, in our DFT code (190 atoms): 28 s on one H200.", "r²SCAN in our DFT code: both charges' relaxations, the points of both curves, and the searches for lower electronic states (190 atoms): 1,122 s on 32 vCPUs (Intel Xeon 6975P-C).", "r²SCAN relaxation of the perfect supercell, and band edges in the primitive cell, in our DFT code (190 atoms): 20 s on 32 vCPUs (Intel Xeon)."]}